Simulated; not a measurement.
{"formula": "Ba3MnPu2O9", "space_group": "P-3m1", "property": "effective masses", "method": {"name": "r²SCAN+U without spin–orbit coupling or phonons, as the bare bands' conductivity masses, averaged over each edge's carriers at 300 K", "program": "The DFT code and BoltzTraP2 26.3.1"}, "notes": ["A carrier's mass is the harmonic mean over directions.", "The distance to the next band is the least at one k-point, among the states within 0.1 eV of the edge.", "The moments are held in their order, which a real crystal may have lost at 300 K. Another order, even of nearly the same energy, can halve or double a heavy mass.", "Values are capped at 50 mₑ. A heavier mass is only rough, and the interpolation's noise can make it far too light.", "These masses can depend strongly on the U, and with the same U two codes differed by a quarter in one of our tests. Real carriers in such a crystal may hop as small polarons, which are left out.", "In reality an actinide's 5f bands are much changed by spin–orbit coupling and by correlation, which are left out, so the figures for any edge that is made of them are only a rough guide.", "The remaining notes are on the crystal's structure and ground state.", "A partly filled 5f shell has several states in r²SCAN, and a calculation can end in one that is up to 0.1 eV per atom above the lowest, with another gap and another ranking of the magnetic orders.", "r²SCAN puts the filled 5f levels of plutonium too high and the empty ones too low, so the real gap may be much wider than r²SCAN's, as it was by 1.5 to 2 eV in our tests of three dioxides.", "r²SCAN+U can choose the wrong magnetic order, or give one to a crystal that really has none."], "caution": "Some of these results are doubtful; see the notes after them.", "values": {"electron_mass_mₑ": 31, "electron_masses_by_direction_mₑ": {"in the ab plane": 21, "along c": "over 50"}, "electron_density_of_states_mass_mₑ": 24, "effective_density_of_conduction_states_at_300_K_per_cm3": 2.9e+21, "distance_to_the_next_conduction_band_of_its_spin_eV": 0.0, "hole_mass_mₑ": 7.2, "hole_masses_by_direction_mₑ": {"in the ab plane": 4.8, "along c": "over 50"}, "hole_density_of_states_mass_mₑ": 10, "effective_density_of_valence_states_at_300_K_per_cm3": 8.3e+20, "distance_to_the_next_valence_band_of_its_spin_eV": 0.0}, "structure": {"cell": {"a": 6.018, "c": 7.408}, "sites": [["Ba", "1a", 0, 0, 0], ["Ba", "2d", "1/3", "2/3", 0.3442], ["Mn", "1b", 0, 0, 0.5], ["Pu", "2d", "1/3", "2/3", 0.8236], ["O", "3e", 0.5, 0, 0], ["O", "6i", 0.1667, 0.8333, 0.6647]], "relaxed_in": "r²SCAN+U (U = 1.7 eV on Mn)", "starting_structure": "a calculated one from the Alexandria database"}, "ground_state": {"method": "r²SCAN+U", "program": "dft", "energy_above_hull_meV_per_atom": 28, "magnetic_order": "antiferromagnetic"}, "notes_on_the_results": {"notes": ["Electrons: 20.7 mₑ in the ab plane and over 14000 along c, with a harmonic mean of 31.0. Their density-of-states mass, with all bands and valleys, is 23.9 mₑ. At the edge's own wavevector, the next band of its spin lies 0.02 eV higher. Among the states within 0.1 eV of the edge, that vertical distance falls to zero.", "Holes: 4.81 mₑ in the ab plane and over 4400 along c, with a harmonic mean of 7.21. Their density-of-states mass, with all bands and valleys, is 10.3 mₑ. At the edge's own wavevector, the next band of its spin lies 0.25 eV lower. Among the states within 0.1 eV of the edge, that vertical distance falls to zero.", "HSE06 puts a band edge in another valley, so the masses may differ from these.", "The gap of these bands, 0.73 eV, is well under HSE06's, 1.72, so their edges may be other states than the real ones, or have other shapes.", "The magnetic cell is twice as large as the crystal's primitive cell. That folds the bands, so the next band can be the same one, brought from another wavevector.", "The remaining notes are on the crystal's structure and ground state.", "The ground state's moments on plutonium are the spins alone, without the orbital moments that spin–orbit coupling brings. The real moments on plutonium, and their order, may be quite different, or they may vanish."], "on_the_method": {"known_error": "We have no test on magnets or on bands as narrow as its electrons' and holes', whose masses depend strongly on the functional and the U, and whose real carriers often hop as small polarons."}}, "run_times": {"this_property": ["r²SCAN+U single point with band energies, 6 runs (30 atoms, 72 k-points, spin-polarised): from 25 s (bands at 2 k-points) to 3.0 min (bands at 320 k-points) on 16 vCPUs (AMD EPYC), summing to 8.5 min.", "BoltzTraP2, band interpolation and Boltzmann transport (30 atoms, 20 bands, 117 irreducible k-points): 6 s on 4 vCPUs (AMD EPYC).", "Together these used 2.3 vCPU-hours."]}}